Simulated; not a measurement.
{"formula": "C6H5Cl2NaO4S", "space_group": "P2_1/c", "property": "spin–orbit splittings at the band edges", "method": {"name": "r²SCAN with spin–orbit coupling", "program": "dft", "known_error": "In our tests on 11 semiconductors with no atom heavier than tellurium, r²SCAN's split-off energies were typically 5% under the measured ones (in Carrier and Wei, arXiv:cond-mat/0403409), while its gaps are usually too narrow, and its spin splittings have had only one test against measurement (Sakano et al., arXiv:1205.3005)."}, "notes": ["The bands, and so the gap, were made self-consistent with spin–orbit coupling, with no atom moved.", "The crystal has an inversion, which with time reversal keeps every level twofold, so no band's spins are split.", "Coordinates of k are in the reciprocal axes of the conventional cell.", "The remaining notes are on the crystal's structure and ground state.", "The gap in r²SCAN+rVV10 is typically 20 to 30% too narrow, by our tests."], "structure": {"cell": {"a": 16.934, "b": 5.42, "c": 10.642, "beta": 105.64}, "sites": [["Na", "4e", 0.0805, 0.1006, 0.2156], ["H", "4e", 0.0661, 0.1537, 0.9218], ["H", "4e", 0.0855, 0.5738, 0.3496], ["H", "4e", 0.2603, 0.6681, 0.7503], ["H", "4e", 0.408, 0.1355, 0.1158], ["H", "4e", 0.4781, 0.1091, 0.8074], ["C", "4e", 0.2534, 0.5332, 0.1156], ["C", "4e", 0.2933, 0.6824, 0.2198], ["C", "4e", 0.296, 0.162, 0.5784], ["C", "4e", 0.3739, 0.6306, 0.2869], ["C", "4e", 0.3766, 0.2117, 0.6466], ["C", "4e", 0.4159, 0.0665, 0.7522], ["O", "4e", 0.05, 0.0706, 0.8373], ["O", "4e", 0.1058, 0.1395, 0.5616], ["O", "4e", 0.1258, 0.6996, 0.6058], ["O", "4e", 0.1395, 0.63, 0.9012], ["S", "4e", 0.1472, 0.5872, 0.04], ["Cl", "4e", 0.2518, 0.1516, 0.9469], ["Cl", "4e", 0.4213, 0.6908, 0.9216]], "relaxed_in": "r²SCAN+rVV10", "starting_structure": "a measured one from the Crystallography Open Database"}, "values": {"r²SCAN_gap_without_the_coupling_eV": 4.0, "r²SCAN_gap_with_the_coupling_eV": 4.0, "valence_top_at": "near k = (0.5, 0.46, 0)", "conduction_bottom_at": "zone-boundary point k = (0, 0.5, 0)", "valence_spin_splitting_meV": 0, "valence_spin_splitting_coefficient_α_eV_Å": 0, "conduction_spin_splitting_meV": 0, "conduction_spin_splitting_coefficient_α_eV_Å": 0}, "ground_state": {"method": "r²SCAN+rVV10", "program": "dft", "energy_above_hull_meV_per_atom": 225, "magnetic_order": "none"}, "notes_on_the_results": {"notes": ["Without the coupling, neither edge is a threefold level that lies clear of the other bands, so no split-off energy is given."]}, "run_times": {"this_property": ["r²SCAN single point, 2 runs (76 atoms): 11 s (15 k-points) and 25 s (48 k-points) on 16 vCPUs (AMD EPYC).", "r²SCAN single point with band energies, 6 runs (76 atoms, 15 k-points): from 18 s (bands at 18 k-points) to 39 s (bands at 48 k-points) on 16 vCPUs (AMD EPYC), summing to 2.9 min.", "r²SCAN+SOC single point with band energies (76 atoms, 15 k-points, with a search for the band edges over many further k-points): 65 s on 16 vCPUs (AMD EPYC).", "Together these used 73 vCPU-minutes."]}}